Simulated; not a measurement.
{"formula": "LaCo5Zn7", "space_group": "Imm2", "property": "plasma frequency and Fermi velocity", "method": {"name": "r²SCAN", "program": "The DFT code and BoltzTraP2 26.3.1", "known_error": "In our tests on 28 metals, its plasma frequencies missed the measured ones by 13% in the median and were mostly too high, most of all in the magnets Fe and FeSn, at 1.7 and 2.6 times the measured."}, "notes": ["BoltzTraP2 interpolated the bands from 4508 irreducible k-points. The sums over the Fermi surface are at 300 K, without spin–orbit coupling. The plasma frequency is Drude's, unscreened. All electrons are taken to have one mean free path λ, which isn't calculated. Correlations that make electrons heavier are left out.", "These are the figures of the magnetic order that is given, and can change much with that order.", "The remaining notes are on the crystal's structure and ground state.", "r²SCAN puts the magnetic metals Cr, Fe and Co too low in energy beside many of their compounds, so one that has been made can seem unstable, most of all where that element is among its competing phases.", "r²SCAN can give a metal moments that are too large, or that the real one lacks, and can choose the wrong order."], "caution": "The crystal's structure or ground state is in some doubt; see the notes after the results.", "values": {"plasma_frequency_eV": 3.4, "rms_fermi_velocity_1e5_m_per_s": 3.6, "resistivity_times_mean_free_path_1e-16_ohm_m2": 17.4, "lowest_plasma_frequency_eV": 2.88, "highest_plasma_frequency_eV": 3.78, "resistivity_times_mean_free_path_along_best_axis_1e-16_ohm_m2": 15.2, "resistivity_times_mean_free_path_along_worst_axis_1e-16_ohm_m2": 22.1, "spin_polarisation_of_current_percent": 65}, "structure": {"cell": {"a": 4.87, "b": 8.678, "c": 8.778}, "sites": [["La", "2a", 0, 0, 0], ["Co", "2b", 0, 0.5, 0.2672], ["Co", "8e", 0.2493, 0.2448, 0.7642], ["Zn", "2a", 0, 0, 0.3488], ["Zn", "2a", 0, 0, 0.6599], ["Zn", "2b", 0, 0.5, 0.7427], ["Zn", "4d", 0, 0.2728, 0.512], ["Zn", "4d", 0, 0.35, 0.0143]], "relaxed_in": "r²SCAN", "starting_structure": "a calculated one from the Alexandria database"}, "ground_state": {"method": "r²SCAN", "program": "dft", "energy_above_hull_meV_per_atom": 71, "magnetic_order": "ferromagnetic", "kind_of_order_is_decided_in_this_method": false}, "notes_on_the_results": {"notes": ["The plasma frequency is 3.78 eV along c, 3.49 along b and 2.88 along a, with a root mean square of 3.40.", "The resistivity times λ is 15.2 × 10⁻¹⁶ Ω m² along c, 16.4 along b and 22.1 along a, with a harmonic mean of 17.4.", "The mean plasma frequency is 3.09 eV for the majority spin and 1.43 eV for the minority spin, which add in squares. In these sums the two spins have 0.27 and 0.22 states per eV and atom, with root-mean-square velocities of 4.40 and 2.25 × 10⁵ m/s. With one relaxation time, the current's spin polarisation is 65%, in favour of the majority spin.", "The remaining notes are on the crystal's structure and ground state.", "The magnetic order is undecided, since the lowest states are too close to rank with confidence."]}, "run_times": {"this_property": ["r²SCAN single point with band energies, 19 runs (13 atoms, 600 k-points, spin-polarised): from 41 s (bands at 72 k-points) to 1.8 min (bands at 500 k-points) on 16 vCPUs (AMD EPYC), summing to 27 min.", "BoltzTraP2, band interpolation and Boltzmann transport, 4 runs (13 atoms): from 5 s (14 bands, 72 irreducible k-points) to 14 s (15 bands, 1,408 irreducible k-points) on 4 vCPUs (AMD EPYC), summing to 33 s.", "BoltzTraP2, band interpolation and Boltzmann transport (13 atoms, 16 bands, 4,508 irreducible k-points): 92 s on 32 vCPUs (AMD EPYC).", "Together these used 8.1 vCPU-hours."]}}